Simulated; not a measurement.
{"formula": "Fe3Rh12Al", "space_group": "P4/mmm", "property": "plasma frequency and Fermi velocity", "method": {"name": "r²SCAN", "program": "The DFT code and BoltzTraP2 26.3.1", "known_error": "In our tests on 28 metals, its plasma frequencies missed the measured ones by 13% in the median and were mostly too high, most of all in the magnets Fe and FeSn, at 1.7 and 2.6 times the measured."}, "notes": ["BoltzTraP2 interpolated the bands from 4075 irreducible k-points. The sums over the Fermi surface are at 300 K, without spin–orbit coupling. The plasma frequency is Drude's, unscreened. All electrons are taken to have one mean free path λ, which isn't calculated. Correlations that make electrons heavier are left out.", "These are the figures of the magnetic order that is given, and can change much with that order.", "The remaining notes are on the crystal's structure and ground state.", "r²SCAN puts the magnetic metals Cr, Fe and Co too low in energy beside many of their compounds, so one that has been made can seem unstable, most of all where that element is among its competing phases.", "r²SCAN can give a metal moments that are too large, or that the real one lacks, and can choose the wrong order."], "caution": "The crystal's structure or ground state is in some doubt; see the notes after the results.", "structure": {"cell": {"a": 3.784, "c": 15.106}, "sites": [["Fe", "1a", 0, 0, 0], ["Fe", "2g", 0, 0, 0.2506], ["Rh", "1c", 0.5, 0.5, 0], ["Rh", "1d", 0.5, 0.5, 0.5], ["Rh", "2h", 0.5, 0.5, 0.249], ["Rh", "4i", 0, 0.5, 0.1247], ["Rh", "4i", 0, 0.5, 0.3736], ["Al", "1b", 0, 0, 0.5]], "relaxed_in": "r²SCAN", "starting_structure": "a calculated one from the Alexandria database"}, "values": {"plasma_frequency_eV": 4.1, "rms_fermi_velocity_1e5_m_per_s": 3.26, "resistivity_times_mean_free_path_1e-16_ohm_m2": 10.8, "lowest_plasma_frequency_eV": 3.11, "highest_plasma_frequency_eV": 4.51, "resistivity_times_mean_free_path_along_best_axis_1e-16_ohm_m2": 9.15, "resistivity_times_mean_free_path_along_worst_axis_1e-16_ohm_m2": 17.1, "spin_polarisation_of_current_percent": 4}, "ground_state": {"method": "r²SCAN", "program": "dft", "energy_above_hull_meV_per_atom": 44, "magnetic_order": "ferrimagnetic", "kind_of_order_is_decided_in_this_method": false}, "notes_on_the_results": {"notes": ["The plasma frequency is 4.51 eV in the ab plane and 3.11 along c, with a root mean square of 4.10.", "The resistivity times λ is 9.15 × 10⁻¹⁶ Ω m² in the ab plane and 17.1 along c, with a harmonic mean of 10.8.", "The mean plasma frequency is 2.96 eV for the majority spin and 2.83 eV for the minority spin, which add in squares. In these sums the two spins have 0.37 and 0.44 states per eV and atom, with root-mean-square velocities of 3.49 and 3.06 × 10⁵ m/s. With one relaxation time, the current's spin polarisation is 4%, in favour of the majority spin.", "The remaining notes are on the crystal's structure and ground state.", "The magnetic order is undecided, since the lowest states are too close to rank with confidence.", "In its magnetic order, a distortion shifts atoms by up to 0.01 Å, which is averaged out in the structure that is given."]}, "run_times": {"this_property": ["r²SCAN single point with band energies, 36 runs (16 atoms, 1,296 k-points, spin-polarised): from 51 s (bands at 199 k-points) to 5.3 min (bands at 291 k-points) on 16 vCPUs, summing to 99 min.", "BoltzTraP2, band interpolation and Boltzmann transport, 5 runs (16 atoms, 38 bands): from 5 s (45 irreducible k-points) to 30 s (1,586 irreducible k-points) on 4 vCPUs (Intel Xeon), summing to 58 s.", "BoltzTraP2, band interpolation and Boltzmann transport (16 atoms, 38 bands, 4,075 irreducible k-points): 94 s on 32 vCPUs (AMD EPYC).", "Together these used 27 vCPU-hours."]}}